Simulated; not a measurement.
{"formula": "La4C5", "space_group": "Pbam", "property": "barrier to an atom's migration", "of": {"atom": "La", "mechanism": "interstitial", "path": "the easiest"}, "method": {"name": "r²SCAN in a supercell, on paths from nudged elastic bands in the learned potential PET-MAD", "program": "The DFT code, with UPET 0.3.1 and ASE 3.30 for the paths", "known_error": ""}, "notes": ["The barrier is the least energy, above the lowest form of one isolated interstitial, at which the hops that were found join into an endless path. The energy to make the interstitial, its binding to other defects, and zero-point motion are left out.", "The supercell has 72 atoms and repeats every 10.6 Å, with the crystal's lattice held. The interstitial is neutral, since the crystal is a metal.", "The potential's own figures, the hops' lengths and the size corrections come from structures that the learned potential PET-MAD relaxed and DFT didn't. The potential was trained on r²SCAN.", "Each energy has its own size correction, for the strain between the defect and its periodic copies, which the potential finds in a cell of 288 atoms.", "An element's sites are numbered in the order in which the structure lists them.", "The search follows a limited number of forms and hops, and can miss a lower path.", "Fixed settings of the search for hops, unless a run says otherwise: BFGS relaxes the defect's forms to 0.015 eV/Å or for 150 steps, whichever comes first. Each hop is first relaxed halfway along, in up to 5 of the roomiest ways past the atoms in between. Only hops that may bear on a barrier, and a few more, get a band, by one of those ways. Another way gets one only if its middle lies below that band's top, so a lower way can be missed. A band starts with 5 to 9 images between its ends, and has springs of 1 eV/Å² and the improved tangent. FIRE moves it to 0.3 eV/Å or for 25 steps, and then, with its top image climbing and looser limits for the others, to 0.04 eV/Å or for 80 steps. A band that passes a resting place is split there. A top image that hasn't settled is then moved on its own, by BFGS. A hop is given up if its ends relax to other places, if over 0.12 eV/Å is left on its top image, or if an atom jumps over 2.2 Å between images. In a larger cell BFGS relaxes each form and saddle to 0.01 eV/Å or for 110 steps, with a saddle kept from moving along its unstable mode, or along its band if none is found. It counts as lost there if its fastest atom's distance to one of its 4 nearest neighbours changes by over 0.3 Å. Any band still running 120 minutes into the search is stopped, and so is any relaxation at 180 minutes.", "Fixed settings of the denser bands in PET-MAD: up to 12 hops that still have no saddle, and may decide the easiest path or the barrier that was asked for, get such bands from two starts, and keep the lower. Those have 7 to 35 images between their ends, whatever number the run has set, and springs of 5 eV/Å². FIRE moves them whole for up to 250 steps, and only then do their top images climb, by BFGS. They are given up 220 minutes into the search, and in this potential the search's other two limits on time are 180 minutes longer than usual.", "Fixed settings of DFT's correction of a hop: it takes up to 10 quasi-Newton steps, which start from the potential's force constants and move no atom over 0.2 Å. They end once the next is predicted to change the energy by under 0.02 eV, or 0.06 after the last that is allowed, and that change is added. A saddle whose first forces reach 0.15 eV/Å (rms) is also tested by a step off it, if any step is left."], "values": {"barrier_eV": 1.06, "path_crosses_the_crystal": "along c", "hops_calculated_in_DFT": [{"between": "form A and form A", "atoms_move_by_Å": [2.7, 2.69], "saddle_above_the_lowest_form_eV": 1.06}], "neighbours_of_the_atom_that_moves_farthest": {"at_the_limiting_saddle": "3 C at 2.52 to 2.92 Å and 2 La at 2.92 to 2.96 Å", "nearest_other_atom_there": "C at 2.95 Å", "nearest_C_there_had_they_not_moved": "2.43 to 3.27 Å", "nearest_C_when_it_is_on_its_lattice_site": "5 at 2.59 to 2.91 Å"}, "size_correction_in_the_barrier_eV": -0.11, "by_the_learned_potential_alone": {"barrier_eV": 1.03, "energies_along_the_limiting_hop_without_size_correction_eV": [0.0, 0.3, 0.92, 1.14, 0.97, 0.37, 0.0], "limiting_hop_bows_by_Å": 0.4}}, "structure": {"cell": {"a": 7.048, "b": 12.71, "c": 3.987}, "sites": [["La", "4g", 0.1119, 0.1979, 0], ["La", "4h", 0.2495, 0.9598, 0.5], ["C", "2a", 0, 0, 0], ["C", "4h", 0.0954, 0.6653, 0.5], ["C", "4h", 0.1371, 0.7656, 0.5]], "relaxed_in": "r²SCAN", "starting_structure": "a guess, made by putting other elements into another crystal's structure, and relaxing or resizing it with learned potentials"}, "ground_state": {"method": "r²SCAN", "program": "dft", "energy_above_hull_meV_per_atom": 4, "magnetic_order": "none"}, "notes_on_the_results": {"notes": ["As the potential relaxes it, without DFT, the interstitial can rest in several forms. Form A is at (0.00, 0.50, 0.00), with 4 C at 2.72 to 2.78 Å and 4 La at 2.98 Å. Form B, which is 0.84 eV higher, is a pair of La atoms 2.95 Å apart, in place of one on a site of La1.", "On the potential's interstitial and saddle, r²SCAN found forces of 0.15 eV/Å (rms). Relaxing them in r²SCAN moved atoms by up to 0.24 Å. That took 4 steps for the interstitial and 3 steps for the saddle.", "Of 22 candidate hops, the potential has a finished band for 12. The search dropped 3 of the 22 beforehand, for lying over about 5 eV halfway or for sliding to another resting place. With no correction for the cell's size, it has the limiting hop's top at 1.14 eV. The lowest hops that this calculation left to the potential are one from form A to form B, in which 2 atoms move together, by 2.41 and 1.55 Å, with its top at 0.95 eV; one from form B to form B, in which 4 atoms move, but not in step, by 2.77, 2.77, 1.52 and 1.52 Å, at 1.18 eV; one from form A to form B, in which 2 atoms move together, by 2.14 and 1.52 Å, at 1.19 eV. Those with no finished band include one from form B to form B, in which 3 atoms move, by 4.59, 1.55 and 1.52 Å, whose roughly relaxed middle lies at 2.17 eV.", "No barrier is given for all three directions, since DFT didn't settle the saddle in 10 steps from the learned potential's structure.", "In the supercell the potential has 1.14 eV for the saddle that limits its own easiest path, and on the same structures, with no atom moved, a second potential, PET-OMat, has 1.00 eV."]}, "run_times": {"this_property": ["The learned potential PET-MAD, relaxations and nudged elastic bands for an interstitial's hops, then single points of the smaller cell in PET-OMat (73 atoms, at least 12 paths, minima and saddles relaxed again with 289 atoms): 4.0 h on 16 vCPUs (AMD EPYC).", "The learned potential PET-MAD, finite-difference Hessian to precondition DFT's steps, 2 runs (73 atoms): 64 to 68 s each on 4 vCPUs (AMD EPYC).", "r²SCAN single point, 10 runs (73 atoms, 36 k-points): 78 s to 3.4 min each on 16 vCPUs, summing to 19 min.", "Together these used 70 vCPU-hours."]}}